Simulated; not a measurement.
{"formula": "NH4La(C2O4)2", "space_group": "P2_1/c", "property": "band gap under pressure", "method": {"name": "r²SCAN+rVV10, from cells of slightly less and more volume with the shape and atoms relaxed, at 0 K", "program": "dft", "known_error": "In our tests of r²SCAN on nine mostly stiff crystals without moments, the gap's dE/d ln V was on average 1.0 eV from the measured one and its dE/dP 7 meV per GPa, though a soft crystal's error per GPa can be many times that."}, "notes": ["The remaining notes are on the crystal's structure and ground state.", "The gap in r²SCAN+rVV10 is typically 20 to 30% too narrow, by our tests."], "values": {"gap_slope_with_pressure_meV_per_GPa": -61.1, "gap_slope_with_log_volume_eV": 1.92, "least_direct_gap_slope_with_log_volume_eV": 2.05, "hydrostatic_bulk_modulus_GPa": 31.4}, "structure": {"cell": {"a": 5.452, "b": 15.59, "c": 8.844, "beta": 89.61}, "sites": [["N", "4e", 0.0867, 0.1311, 0.318], ["H", "4e", 0.0202, 0.6343, 0.2772], ["H", "4e", 0.0165, 0.6059, 0.0938], ["H", "4e", 0.1446, 0.1919, 0.3475], ["H", "4e", 0.2372, 0.0933, 0.2991], ["La", "4e", 0.4265, 0.5988, 0.6866], ["C", "4e", 0.0943, 0.0297, 0.9623], ["C", "4e", 0.3302, 0.7254, 0.3863], ["C", "4e", 0.4005, 0.5279, 0.0394], ["C", "4e", 0.4323, 0.2374, 0.5435], ["O", "4e", 0.042, 0.0648, 0.8399], ["O", "4e", 0.2383, 0.7342, 0.7785], ["O", "4e", 0.2463, 0.6573, 0.4427], ["O", "4e", 0.241, 0.561, 0.9563], ["O", "4e", 0.2954, 0.0379, 0.0307], ["O", "4e", 0.3445, 0.2238, 0.9317], ["O", "4e", 0.3465, 0.1706, 0.6022], ["O", "4e", 0.4169, 0.5357, 0.1806]], "relaxed_in": "r²SCAN+rVV10", "starting_structure": "a calculated one from the Materials Project"}, "ground_state": {"method": "r²SCAN+rVV10", "program": "dft", "energy_above_hull_meV_per_atom": 50, "band_gap_eV": 3.56, "magnetic_order": "none"}, "notes_on_the_results": {"notes": ["With 2% less and more volume (steps of 0.02 in ln V), and the shape and atoms relaxed, the pressure changes by +0.70 and −0.55 GPa, which is a bulk modulus of 31.4 GPa. Each 1% of volume changes a by 0.75%, b by 0.27% and c by −0.02%, and the angles too.", "The r²SCAN+rVV10 gap changes by −39 meV when squeezed and by +38 meV when stretched, so dE/d ln V is 1.92 eV and dE/dP is −61.1 meV per GPa.", "The least direct gap changes by −40 meV when squeezed and by +42 meV when stretched, so its dE/d ln V is 2.05 eV and its dE/dP is −65.1 meV per GPa."]}, "run_times": {"this_property": ["r²SCAN+rVV10 relaxation in a fixed cell, 9 runs (72 atoms, 56 k-points): from 50 s (1 step) to 95 s (6 steps) on 16 vCPUs (Intel Xeon), summing to 11 min.", "r²SCAN+rVV10 single point with band energies, 3 runs (72 atoms, 12 k-points, bands at 30 k-points): 23 to 27 s each on 16 vCPUs (Intel Xeon), summing to 74 s.", "Together these used 3.2 vCPU-hours."]}}